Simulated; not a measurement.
{"formula": "C4H6CaN6O8P2", "space_group": "P2_1/c", "property": "relaxed structure and formation energy", "method": {"name": "r²SCAN+rVV10", "program": "dft", "known_error": "On molecular and organic crystals with hydrogen in our tests, none with a Hubbard U, it put 14 formation energies 0.1 eV per atom below their measured enthalpies, and made volumes 5% too small, on average. Its competing phases and elements may have used any of our builds. Put on one zero, their energies agreed within 0.13 meV per atom in nine of ten, but about one magnetic run in fifty ended in another state."}, "notes": ["A learned potential took the relaxation's first steps, and DFT finished it. No distortion of lower symmetry was looked for, except any that an order of spins or orbitals brings, so the crystal may be unstable against one.", "The hull is built from a list of measured and predicted phases of these elements, in the same method. Most of those were relaxed by a learned potential and then loosely by DFT, which in a few left the potential's cell as it was.", "The formation energy leaves out zero-point energy, which matters with so much hydrogen, and in our tests those of compounds rich in N–H bonds lay 0.06 to 0.19 eV per atom below their measured enthalpies.", "An organic compound can lie far above the hull and still keep, since its bonds change only over high barriers.", "The groups are judged by their atoms' distances, and leave out bonds to metals.", "A label such as C1 counts that element's sites, in the structure's order.", "The formation energy is relative to fcc Ca, graphite, black P (measured enthalpies usually start from red P or else from white P, which lies higher), O₂ molecules, N₂ molecules and H₂ molecules.", "Our list of phases has no other structure of this formula, so none was compared.", "The gap in r²SCAN+rVV10 is typically 20 to 30% too narrow, by our tests."], "values": {"formation_energy_eV_per_atom": -1.179, "energy_above_hull_meV_per_atom": 66, "cohesive_energy_eV_per_atom": 5.1, "band_gap_eV": 5.44, "gap_is_direct": false, "least_direct_gap_eV": 5.46, "density_g_per_cm3": 2.03, "volume_Å3_per_atom": 11.16, "magnetic_order": "none", "covalent_groups_of_non_metals_per_formula_unit": {"C2H3N3O4P": 2}, "dimensions_of_bonding": 2, "is_polar": false, "nearest_neighbours_Å": {"N–H": 1.02, "C–O": 1.23, "P–O": 1.48, "Ca–O": 2.27}, "neighbours": {"Ca": "6 O (2 at 2.27, 2 at 2.31 and 2 at 2.36 Å) [CaO₆ octahedron, angles 85 to 95°]", "C1 and C2": "1 O at 1.23 Å and 2 N at 1.35 to 1.39 Å", "P": "2 O at 1.48 and 1.50 Å (118° apart) and 2 N at 1.69 Å", "O1 and O2": "1 P at 1.48 to 1.50 Å and 1 Ca at 2.27 to 2.36 Å", "O3": "1 C at 1.23 Å and 1 Ca at 2.31 Å", "O4": "1 C at 1.23 Å", "N1 and N2": "1 H at 1.02 to 1.03 Å, 1 C at 1.35 Å and 1 P at 1.69 Å (C–N–P 124°)", "N3": "1 H at 1.03 Å and 2 C at 1.37 and 1.39 Å (C–N–C 128°)", "H1 and H3": "1 N at 1.03 Å, facing 1 O at 1.77 to 1.84 Å (N–H···O 164 to 169°)", "H2": "1 N at 1.02 Å, facing 1 O at 2.02 Å (N–H···O 159°)"}, "lowest_mixture_of_other_formulas": [{"formula": "NH4H2PO4", "space_group": "Fdd2", "share_of_atoms": 0.444, "formation_energy_eV_per_atom": -1.296, "structure_is_from": "the Materials Project"}, {"formula": "Ca2P2O7", "space_group": "P4_1", "share_of_atoms": 0.204, "formation_energy_eV_per_atom": -3.054}, {"formula": "N2", "space_group": "P4_2/mnm", "share_of_atoms": 0.185, "formation_energy_eV_per_atom": -0.047, "structure_is_from": "the Materials Project"}, {"formula": "C", "share_of_atoms": 0.139}, {"formula": "CO2", "space_group": "Pa-3", "share_of_atoms": 0.028, "formation_energy_eV_per_atom": -1.384, "structure_is_from": "the Materials Project"}], "energy_above_that_mixture_meV_per_atom": 66}, "structure": {"cell": {"a": 9.984, "b": 5.206, "c": 13.779, "beta": 122.67}, "sites": [["Ca", "2a", 0, 0, 0], ["C", "4e", 0.2406, 0.1253, 0.9175], ["C", "4e", 0.4093, 0.2072, 0.3502], ["P", "4e", 0.165, -0.0168, 0.706], ["O", "4e", 0.0338, 0.1635, 0.626], ["O", "4e", 0.1665, 0.7782, 0.1639], ["O", "4e", 0.2196, 0.1298, -0.002], ["O", "4e", 0.476, 0.5681, 0.1237], ["N", "4e", 0.1678, 0.5435, 0.3292], ["N", "4e", 0.3441, 0.1249, 0.761], ["N", "4e", 0.3439, 0.2016, 0.4168], ["H", "4e", 0.0948, 0.6733, 0.3353], ["H", "4e", 0.4002, 0.1027, 0.7176], ["H", "4e", 0.3951, 0.0831, 0.4882]], "relaxed_in": "r²SCAN+rVV10", "before_relaxation": {"source": "a calculated one from the Materials Cloud three-dimensional crystals database, as copied in the data set Massive Atomic Diversity", "space_group": "P2_1/c", "cell": {"a": 10.101, "b": 5.306, "c": 13.666, "beta": 121.91}, "sites": [["Ca", "2a", 0, 0, 0], ["C", "4e", 0.2425, 0.1265, 0.921], ["C", "4e", 0.4088, 0.2078, 0.3523], ["P", "4e", 0.1627, 0.0022, 0.7064], ["O", "4e", 0.0372, 0.1944, 0.6343], ["O", "4e", 0.1546, 0.7484, 0.154], ["O", "4e", 0.2192, 0.1317, 0.0017], ["O", "4e", 0.4781, 0.5696, 0.1229], ["N", "4e", 0.1695, 0.5367, 0.3317], ["N", "4e", 0.3417, 0.1328, 0.7607], ["N", "4e", 0.348, 0.2078, 0.4222], ["H", "4e", 0.0909, 0.6593, 0.3357], ["H", "4e", 0.3965, 0.108, 0.7153], ["H", "4e", 0.3996, 0.0891, 0.4952]]}}, "notes_on_the_results": {"notes": ["Through its 6 O, Ca shares corners with 2 C and 4 P. Through its 1 O and 2 N, C1 shares corners with 1 Ca, 1 C (C–N–C 128°) and 1 P. Through its 1 O and 2 N, C2 shares corners with 1 C (C–N–C 128°) and 1 P. Through its 2 O and 2 N, P shares corners with 2 Ca and 2 C.", "The strongest bonds, judged by their lengths, form layers, and the shortest contact between those is O–H at 1.77 Å. Between atoms other than H it is O–N at 2.79 Å.", "No moments survive from a start with parallel spins.", "The band gap is indirect, from the zone-boundary point k = (0, 0.5, 0.5) to the zone-boundary point k = (0.5, 0.5, −0.5). The least direct gap lies at the zone-boundary point k = (0.5, 0.5, −0.5). Here k is in the reciprocal axes of the conventional cell."]}, "run_times": {"relaxation_and_ground_state": ["The learned potential PET-MAD, first guess at the structure, which DFT may not use (54 atoms): 18 s on 4 vCPUs (Intel Xeon).", "r²SCAN+rVV10 single point (54 atoms, 18 k-points, spin-polarised): 14 s on 16 vCPUs (AMD EPYC).", "r²SCAN+rVV10 relaxation, 2 runs (54 atoms): 22 s (72 k-points, 2 steps) and 32 s (18 k-points, 11 steps) on 16 vCPUs (AMD EPYC).", "r²SCAN+rVV10 single point with band energies, 3 runs (54 atoms, 18 k-points): from 11 s (bands at 11 k-points) to 31 s (bands at 56 k-points) on 16 vCPUs (AMD EPYC), summing to 58 s.", "Together these used 35 vCPU-minutes."]}}